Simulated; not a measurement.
{"formula": "Ca3IrAl3Si2", "space_group": "P-62m", "property": "relaxed structure and formation energy", "method": {"name": "r²SCAN", "program": "dft", "known_error": "On alloys and other crystals with few anions or none in our tests, it missed measured formation enthalpies by 0.05 eV per atom and volumes by 1.5% on average. Its competing phases and elements may have used any of our builds. Put on one zero, their energies agreed within 0.13 meV per atom in nine of ten, but about one magnetic run in fifty ended in another state."}, "notes": ["A learned potential took the relaxation's first steps, and DFT finished it. No distortion of lower symmetry was looked for, except any that an order of spins or orbitals brings, so the crystal may be unstable against one.", "The values with spin–orbit coupling rest on a further run, with no atom moved. All the others leave it out.", "The hull is built from a list of measured and predicted phases of these elements, in the same method. Most of those were relaxed by a learned potential and then loosely by DFT, which in a few left the potential's cell as it was.", "In our tests the cohesive energies of 22 transition metals missed by 0.4 eV per atom on average, and a compound carries its elements' errors in proportion.", "The states at the Fermi level are averaged over about 0.1 eV.", "The formation energy is relative to fcc Ca, fcc Ir, fcc Al and diamond Si.", "Our list of phases has no other structure of this formula, so none was compared."], "values": {"formation_energy_eV_per_atom": -0.614, "energy_above_hull_meV_per_atom": 90, "cohesive_energy_eV_per_atom": 4.33, "band_gap_eV": 0.0, "states_at_fermi_level_per_eV_per_atom": 0.7, "unenhanced_sommerfeld_coefficient_mJ_per_K2_per_mol_of_atoms": 1.64, "density_g_per_cm3": 4.19, "volume_Å3_per_atom": 19.78, "magnetic_order": "none", "formation_energy_with_spin_orbit_eV_per_atom": -0.611, "band_gap_with_spin_orbit_eV": 0.0, "states_at_fermi_level_with_spin_orbit_per_eV_per_atom": 0.65, "dimensions_of_bonding": 3, "is_polar": false, "nearest_neighbours_Å": {"Ir–Al": 2.69, "Al–Si": 2.71, "Ca–Ir": 2.91}, "neighbours": {"Ca": "1 Ir at 2.91 Å, 4 Si at 2.99 Å, 6 Al (2 at 3.22 and 4 at 3.33 Å) and 4 Ca at 3.55 Å", "Ir": "6 Al at 2.69 Å and 3 Ca at 2.91 Å", "Al": "2 Ir at 2.69 Å, 2 Si at 2.71 Å, 2 Al at 2.74 Å and 6 Ca (2 at 3.22 and 4 at 3.33 Å)", "Si": "3 Al at 2.71 Å and 6 Ca at 2.99 Å"}, "shortest_distances_of_other_pairs_Å": {"Si–Si": 3.97}, "lowest_mixture_of_other_formulas": [{"formula": "Ca2Ir3Al9", "space_group": "Cmcm", "share_of_atoms": 0.518, "formation_energy_eV_per_atom": -0.805}, {"formula": "CaSi", "space_group": "Cmcm", "share_of_atoms": 0.333, "formation_energy_eV_per_atom": -0.609, "structure_is_from": "the Materials Project"}, {"formula": "Ca5Si3", "space_group": "I4/mcm", "share_of_atoms": 0.148, "formation_energy_eV_per_atom": -0.564, "structure_is_from": "the Materials Project"}], "energy_above_that_mixture_meV_per_atom": 90}, "structure": {"cell": {"a": 6.87, "c": 4.355}, "sites": [["Ca", "3f", 0.4238, 0, 0], ["Ir", "1a", 0, 0, 0], ["Al", "3g", 0.7698, 0, 0.5], ["Si", "2d", "1/3", "2/3", 0.5]], "relaxed_in": "r²SCAN", "before_relaxation": {"source": "a calculated one from the Alexandria database", "space_group": "P-62m", "cell": {"a": 6.895, "c": 4.363}, "sites": [["Ca", "3f", 0.4243, 0, 0], ["Ir", "1a", 0, 0, 0], ["Al", "3g", 0.7685, 0, 0.5], ["Si", "2d", "1/3", "2/3", 0.5]]}}, "notes_on_the_results": {"notes": ["No moments survive from a start with parallel spins."]}, "run_times": {"relaxation_and_ground_state": ["The learned potential PET-MAD, first guess at the structure, which DFT may not use (9 atoms): 14 s on 4 vCPUs (Intel Xeon).", "r²SCAN single point, 4 runs (9 atoms): from 11 s (200 k-points, light settings) to 18 s (96 k-points, spin-polarised) on 4 vCPUs, summing to 61 s.", "r²SCAN relaxation (9 atoms, 324 k-points, 4 steps): 10 s on 16 vCPUs (AMD EPYC).", "r²SCAN single point with band energies (9 atoms, 324 k-points, bands at 130 k-points): 9 s on 16 vCPUs (AMD EPYC).", "r²SCAN single point with density of states (9 atoms, 175 k-points, 1,400-point k-mesh for the density of states): 19 s on 4 vCPUs (Intel Xeon).", "r²SCAN+SOC single point with density of states (9 atoms, 175 k-points, 1,400-point k-mesh for the density of states): 20 s on 16 vCPUs (AMD EPYC).", "Together these used 17 vCPU-minutes."]}}